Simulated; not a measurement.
{"property": "hyperfine couplings of a paramagnetic defect, as ESR and ENDOR would see them", "host": "bixbyite In₂O₃", "formula": "In2O3", "defect": "Ga on a site of In next to an interstitial F", "symbol": "Ga_In–F_i", "charge": 0, "spin_S": "1/2", "lies_on": "site 1 of In's 2 kinds (6 O at a mean 2.18 Å in the crystal)", "method": "Every coupling is calculated by DFT, and not measured, in the plane-wave PAW program VASP 6.6.1 (a patched build), with the tensors as in Szász, Hornos, Marsman and Gali (Phys. Rev. B 88, 075202). Each is under its method's name: the screened hybrid HSE06; DD-PBE0, an unscreened hybrid with a share of 1/ε∞ = 0.232 of exact exchange (with ε∞ from r²SCAN in our DFT code); the meta-GGA r²SCAN; or the GGA PBEsol. With less exact exchange a trapped carrier tends to spread further. The cell has 160 sites, on r²SCAN's lattice from our DFT code, with the Γ point alone, a cutoff of 405 eV and the PAW files F, Ga_d_GW, In_d and O. The starting structure and the spin came from an earlier search over sites, shapes and spins, in r²SCAN and HSE06 in our DFT code. HSE06 relaxed it at that spin, aiming at forces under 0.05 eV/Å. Each method was then made self-consistent at that one structure and spin, from HSE06's orbitals. The contact term includes VASP's perturbative term for the core's polarisation at F and O, which VASP finds with a GGA's potential in every method. It leaves out the frozen core's polarisation at Ga and In. The calculation is scalar-relativistic, with no spin–orbit coupling, and so has no g shift and no orbital term. It has no vibrations either. Nuclear spins, moments and abundances are from EasySpin's table, after Stone (IAEA INDC(NDS)-0658 and 0650).", "lab_check": "For nuclei other than transition-metal guests' own, the method passed its check against 73 measured couplings of 45 centres: HSE06's median error in a coupling's size was 7%, with 65 within 30%. DD-PBE0's was 7%, r²SCAN's 10% and PBEsol's 19%. HSE06's median error in 16 measured quadrupole couplings' sizes was 8%, and 58 of 71 centres had the point group of their source's model. Signs weren't checked, and many of the measured values were read from abstracts or from others' tables. Another 8 measured centres have no finished calculation.", "known_error": "In tests in HSE06 on a few centres, the largest coupling of the atom with the most spin changed by up to 7% in a cell twice as large (5 centres, in SiC, AlN, Si₃N₄ and HfO₂), by up to 3% with a higher cutoff and finer grids (9 centres), and by under 1% when relaxed further (10). In the first two of those tests, weaker couplings changed by up to 11% and 6%. All of those were at the Γ point. For five more centres in smaller cells of InGaZnO₄, In₂O₃ and ZnO, three of them at a mean-value point, the higher cutoff and finer grids changed none by over 4%. In narrower gaps the spin reaches further, and the errors are larger: for Se⁺ in Si, in PBEsol, 512 sites on a mesh changed the nearest Si's coupling by about 20%, and a weaker one by over a factor of two. Each PAW file was tested on a few small radicals or free ions, against all-electron X2C in PySCF in the same functional, with the coupling's operator by our own code. Each isotope below has VASP's error in a for the worst test with s-like spin, and for the worst with pure p or d spin, whose a comes from polarisation alone, where there was such a test. Those errors are percentages of the all-electron HSE06 value, and a positive one lies on the side away from zero. With p or d spin, much of r²SCAN's and PBEsol's difference from HSE06 in a is this error in the core's treatment, so b and the atoms' spins compare the functionals more fairly. The field gradients weren't tested in that way. Quadrupole couplings of B, Zn, Ga, Ge and In may be somewhat off. Searching 61 defects again, with three times the random moves, found a lower state at 7 of their 183 stable charges (4%).", "definitions": "Couplings are for H = S·A·I, with the state's whole spin S, and include the sign of the isotope's magnetic moment. The isotropic part a is the contact term. The axial part b is half of the dipolar principal value of largest size, so an axial tensor has a + 2b along its axis and a − b across it. At g = 2, 28.0 MHz splits a line by 1 mT. Vzz is the electric field gradient's principal value of largest size, and η is |Vxx − Vyy|/|Vzz|. In the methods other than HSE06, b and Vzz are from the principal values whose axes lie nearest to HSE06's. An atom's spin is the net spin, in electrons, of all the space that is nearer to it than to any other atom, so a vacancy's is shared among its neighbours. The parts by angular momentum are those within its PAW sphere, which misses much of a diffuse orbital and can take in some of a neighbour's. Places are in Å from the defect's middle. They and the axes are in the Cartesian frame of the primitive cell below. A small v is a vacancy.", "structure_in_HSE06": {"in_words": "One F lies between the sites, with 3 In at 2.11 to 2.62 Å and 4 O at 2.34 to 2.72 Å. One Ga lies on a 6-fold site of In, with 6 O at 1.93 to 2.12 Å. Those two atoms are 3.82 Å apart. Of the host's other atoms, these have drawn apart: In–O from 2.21 to 3.15 Å.", "atoms_as_element_x_y_z_spin": ["F 0.81 1.51 -0.85 0.05", "Ga -0.81 -1.51 0.85 -0.01", "O -1.66 -2.77 2.04 0.00", "O -0.47 -0.45 -0.74 0.85", "O 0.55 -0.50 1.96 0.01", "O 0.57 -2.72 -0.11 0.00", "O -2.13 -0.13 1.67 0.00", "In 1.90 0.88 0.84 0.00", "O -2.09 -2.33 -0.62 0.10", "In -0.82 1.20 -2.22 0.00", "O 3.06 2.36 -0.14 0.00", "O 0.56 2.80 -3.05 0.00", "In 2.08 3.60 -1.76 0.00", "O -1.79 2.26 -0.63 0.00", "O 0.68 2.33 1.79 0.00", "O 2.85 -0.43 -0.63 0.00", "O 0.63 -0.04 -3.32 0.00"]}, "spin_on_all_atoms_by_element": {"HSE06": {"F": 0.05, "Ga": -0.01, "In": -0.01, "O": 0.97}, "DD-PBE0": {"F": 0.05, "Ga": -0.01, "In": -0.01, "O": 0.97}, "r²SCAN": {"F": 0.06, "Ga": -0.01, "In": -0.01, "O": 0.96}, "PBEsol": {"F": 0.07, "Ga": -0.01, "In": -0.01, "O": 0.94}}, "isotopes": {"¹⁹F": {"I": "1/2", "γ/2π_MHz/T": 40.078, "natural_abundance_percent": 100.0, "tests_on_radicals": {"with s-like spin": {"all_electron_a_in_HSE06_MHz": 999, "VASP's_error_percent": {"HSE06": -1, "r²SCAN": 7, "PBEsol": 0}}, "with pure p spin": {"all_electron_a_in_HSE06_MHz": 153, "VASP's_error_percent": {"HSE06": 32, "r²SCAN": 205, "PBEsol": 59}}, "VASP's_error_in_b_in_HSE06_percent": 1}}, "⁶⁹Ga": {"I": "3/2", "γ/2π_MHz/T": 10.248, "Q_barn": 0.171, "natural_abundance_percent": 60.108, "tests_on_radicals": {"with s-like spin": {"all_electron_a_in_HSE06_MHz": 1783, "VASP's_error_percent": {"HSE06": -1, "r²SCAN": -3, "PBEsol": 0}}, "with pure p spin": {"all_electron_a_in_HSE06_MHz": -310, "VASP's_error_percent": {"HSE06": 22, "r²SCAN": 31, "PBEsol": 5}}, "VASP's_error_in_b_in_HSE06_percent": -2}}, "¹⁷O": {"I": "5/2", "γ/2π_MHz/T": -5.774, "Q_barn": -0.0256, "natural_abundance_percent": 0.038, "tests_on_radicals": {"with s-like spin": {"all_electron_a_in_HSE06_MHz": -275, "VASP's_error_percent": {"HSE06": 3, "r²SCAN": 15, "PBEsol": 6}}, "with pure p spin": {"all_electron_a_in_HSE06_MHz": -58.8, "VASP's_error_percent": {"HSE06": 5, "r²SCAN": 69, "PBEsol": 19}}, "VASP's_error_in_b_in_HSE06_percent": 2}}, "¹¹⁵In": {"I": "9/2", "γ/2π_MHz/T": 9.386, "Q_barn": 0.77, "natural_abundance_percent": 95.71, "tests_on_radicals": {"with s-like spin": {"all_electron_a_in_HSE06_MHz": 3007, "VASP's_error_percent": {"HSE06": -3, "r²SCAN": 0, "PBEsol": 1}}, "with pure p spin": {"all_electron_a_in_HSE06_MHz": -489, "VASP's_error_percent": {"HSE06": -3, "r²SCAN": 2, "PBEsol": -2}}, "VASP's_error_in_b_in_HSE06_percent": 0}}}, "about_the_shells": "No symmetry was imposed on the runs. The approximate point group has those of the crystal's operations that keep the nearby atoms within 0.07 Å (0.2 Å in a flexible network, if its bonds match), and the main spins and their couplings within 15%, in HSE06 or on a mesh if one was run. Spins and tensors are averaged over it, since the supercell and its k-point often have less symmetry than the defect. Where they split like nuclei by more than that, the group found is too low. A shell is the nuclei of one element that lie about as far from the defect's middle and whose principal values match within about 5% of the largest, by symmetry or by chance. Its values are their mean, and its place, neighbours and axis are those of one of them. Only the defect's own atoms, those with the most spin and the most strongly coupled are given, and none that lies nearly as close to the defect's image in the next cell. The values are for one frozen structure, whose spin can be gathered on fewer atoms than ESR finds. A real centre that hops or tunnels between like distortions shows their average, and one on another of the host's sites may differ.", "approximate_point_group": "C1", "shells": [{"nucleus": "¹⁹F", "count": 1, "role": "the defect's own", "place_Å": "0.81 1.51 -0.85", "from_the_nearest_atom_with_the_most_spin_Å": 2.34, "neighbours": "2 In at 2.11 to 2.14 Å and 1 O at 2.34 Å", "spin_on_each_atom": {"HSE06": 0.048, "DD-PBE0": 0.05, "r²SCAN": 0.057, "PBEsol": 0.07}, "spin_in_its_sphere_in_HSE06": {"s": 0.001, "p": 0.047}, "isotropic_a_MHz": {"HSE06": 97.9, "DD-PBE0": 95.0, "r²SCAN": 103, "PBEsol": 43.6}, "core's_part_of_a_in_HSE06_MHz": -69.8, "axial_b_MHz": {"HSE06": 102, "DD-PBE0": 104, "r²SCAN": 119, "PBEsol": 136}, "principal_values_in_HSE06_MHz": [303, -4.99, -4.14], "axis_of_b_in_HSE06": "0.51 0.85 -0.15"}, {"nucleus": "⁶⁹Ga", "count": 1, "role": "the defect's own", "place_Å": "-0.81 -1.51 0.85", "from_the_nearest_atom_with_the_most_spin_Å": 1.95, "neighbours": "6 O at 1.93 to 2.12 Å", "spin_on_each_atom": {"HSE06": -0.009, "DD-PBE0": -0.009, "r²SCAN": -0.009, "PBEsol": -0.006}, "spin_in_its_sphere_in_HSE06": {"s": -0.005, "p": -0.008, "d": 0.001}, "isotropic_a_MHz": {"HSE06": -90.1, "DD-PBE0": -89.3, "r²SCAN": -91.1, "PBEsol": -84.1}, "axial_b_MHz": {"HSE06": -1.06, "DD-PBE0": -1.08, "r²SCAN": -1.12, "PBEsol": -0.66}, "principal_values_in_HSE06_MHz": [-92.2, -89.5, -88.5], "axis_of_b_in_HSE06": "0.63 0.13 0.77", "quadrupole_coupling_eQVzz/h_MHz": {"HSE06": -20.5, "DD-PBE0": -20.6, "r²SCAN": -20.8, "PBEsol": -21.8}, "η_in_HSE06": 0.59}, {"nucleus": "¹⁷O", "count": 1, "role": "the one with the most spin in HSE06", "place_Å": "-0.47 -0.45 -0.74", "neighbours": "1 Ga at 1.95 Å and 2 In at 2.24 to 2.32 Å", "spin_on_each_atom": {"HSE06": 0.847, "DD-PBE0": 0.84, "r²SCAN": 0.783, "PBEsol": 0.669}, "spin_in_its_sphere_in_HSE06": {"s": 0.013, "p": 0.692}, "isotropic_a_MHz": {"HSE06": -52.9, "DD-PBE0": -51.2, "r²SCAN": -100, "PBEsol": -30.1}, "core's_part_of_a_in_HSE06_MHz": 111, "axial_b_MHz": {"HSE06": -128, "DD-PBE0": -127, "r²SCAN": -120, "PBEsol": -101}, "principal_values_in_HSE06_MHz": [-309, 75.5, 74.9], "axis_of_b_in_HSE06": "0.59 0.73 0.34", "quadrupole_coupling_eQVzz/h_MHz": {"HSE06": -12.9, "DD-PBE0": -12.8, "r²SCAN": -11.6, "PBEsol": -8.82}, "η_in_HSE06": 0.25}, {"nucleus": "¹⁷O", "count": 1, "place_Å": "-2.09 -2.33 -0.62", "from_the_nearest_atom_with_the_most_spin_Å": 2.49, "neighbours": "1 Ga at 2.12 Å and 3 In at 2.16 to 2.21 Å", "spin_on_each_atom": {"HSE06": 0.1, "DD-PBE0": 0.103, "r²SCAN": 0.13, "PBEsol": 0.166}, "spin_in_its_sphere_in_HSE06": {"s": 0.004, "p": 0.09}, "isotropic_a_MHz": {"HSE06": -24.1, "DD-PBE0": -23.5, "r²SCAN": -29.5, "PBEsol": -17.1}, "core's_part_of_a_in_HSE06_MHz": 14.8, "axial_b_MHz": {"HSE06": -17.4, "DD-PBE0": -17.9, "r²SCAN": -22.0, "PBEsol": -26.5}, "principal_values_in_HSE06_MHz": [-58.9, -6.7, -6.61], "axis_of_b_in_HSE06": "0.63 0.77 -0.08", "quadrupole_coupling_eQVzz/h_MHz": {"HSE06": -0.85, "DD-PBE0": -0.86, "r²SCAN": -1.05, "PBEsol": -1.56}, "η_in_HSE06": 0.61}, {"nucleus": "¹¹⁵In", "count": 1, "place_Å": "1.37 -1.43 -1.76", "from_the_nearest_atom_with_the_most_spin_Å": 2.32, "neighbours": "6 O at 2.12 to 2.32 Å", "spin_on_each_atom": {"HSE06": -0.004, "DD-PBE0": -0.004, "r²SCAN": -0.004, "PBEsol": -0.004}, "spin_in_its_sphere_in_HSE06": {"s": -0.002, "p": -0.003}, "isotropic_a_MHz": {"HSE06": -50.3, "DD-PBE0": -49.5, "r²SCAN": -53.6, "PBEsol": -64.6}, "axial_b_MHz": {"HSE06": -1.97, "DD-PBE0": -1.92, "r²SCAN": -1.99, "PBEsol": -1.79}, "principal_values_in_HSE06_MHz": [-54.2, -48.5, -48.2], "axis_of_b_in_HSE06": "0.76 -0.50 -0.43", "quadrupole_coupling_eQVzz/h_MHz": {"HSE06": -138, "DD-PBE0": -137, "r²SCAN": -128, "PBEsol": -123}, "η_in_HSE06": 0.8}, {"nucleus": "¹¹⁵In", "count": 1, "place_Å": "-0.82 1.20 -2.22", "from_the_nearest_atom_with_the_most_spin_Å": 2.24, "neighbours": "1 F at 2.14 Å and 6 O at 2.15 to 2.27 Å", "spin_on_each_atom": {"HSE06": -0.004, "DD-PBE0": -0.004, "r²SCAN": -0.004, "PBEsol": -0.003}, "spin_in_its_sphere_in_HSE06": {"s": -0.002, "p": -0.004, "d": -0.001}, "isotropic_a_MHz": {"HSE06": -50.9, "DD-PBE0": -50.1, "r²SCAN": -51.5, "PBEsol": -57.2}, "axial_b_MHz": {"HSE06": -1.12, "DD-PBE0": -1.08, "r²SCAN": -1.17, "PBEsol": -0.89}, "principal_values_in_HSE06_MHz": [-53.2, -50.6, -49.0], "axis_of_b_in_HSE06": "0.04 -0.64 0.76", "quadrupole_coupling_eQVzz/h_MHz": {"HSE06": -103, "DD-PBE0": -103, "r²SCAN": -97.5, "PBEsol": -96.5}, "η_in_HSE06": 0.81}, {"nucleus": "¹¹⁵In", "count": 1, "place_Å": "-3.30 -3.57 0.75", "from_the_nearest_atom_with_the_most_spin_Å": 4.47, "neighbours": "6 O at 2.13 to 2.24 Å", "spin_on_each_atom": {"HSE06": 0.001, "DD-PBE0": 0.001, "r²SCAN": 0.002, "PBEsol": 0.004}, "spin_in_its_sphere_in_HSE06": {"s": -0.001, "p": 0.001, "d": 0.002}, "isotropic_a_MHz": {"HSE06": -25.3, "DD-PBE0": -24.7, "r²SCAN": -34.4, "PBEsol": -36.3}, "axial_b_MHz": {"HSE06": 2.39, "DD-PBE0": 2.51, "r²SCAN": 3.08, "PBEsol": 4.11}, "principal_values_in_HSE06_MHz": [-27.9, -27.6, -20.6], "axis_of_b_in_HSE06": "-0.49 -0.55 0.67", "quadrupole_coupling_eQVzz/h_MHz": {"HSE06": 138, "DD-PBE0": 138, "r²SCAN": 130, "PBEsol": 129}, "η_in_HSE06": 0.73}, {"nucleus": "¹¹⁵In", "count": 1, "place_Å": "-3.64 -1.40 -1.79", "from_the_nearest_atom_with_the_most_spin_Å": 3.47, "neighbours": "6 O at 2.13 to 2.24 Å", "spin_on_each_atom": {"HSE06": -0.002, "DD-PBE0": -0.002, "r²SCAN": -0.002, "PBEsol": -0.002}, "spin_in_its_sphere_in_HSE06": {"s": -0.001, "p": -0.001}, "isotropic_a_MHz": {"HSE06": -17.3, "DD-PBE0": -17.2, "r²SCAN": -22.0, "PBEsol": -25.1}, "axial_b_MHz": {"HSE06": -0.54, "DD-PBE0": -0.54, "r²SCAN": -0.72, "PBEsol": -0.71}, "principal_values_in_HSE06_MHz": [-18.4, -17.2, -16.4], "axis_of_b_in_HSE06": "-0.52 0.61 -0.60", "quadrupole_coupling_eQVzz/h_MHz": {"HSE06": -112, "DD-PBE0": -112, "r²SCAN": -107, "PBEsol": -110}, "η_in_HSE06": 0.88}], "agreement_between_methods": {"about": "Each is against HSE06. The overlap is 1 − Σ|s − s′|/Σ(|s| + |s′|) over all atoms, and is 1 where their spins are the same. The counts and the mean are over the shells above that have a principal value of 5 MHz or more in HSE06, and the mean is of the changes' sizes, in the principal value whose axis lies nearest to that of HSE06's largest. DD-PBE0 has nearly HSE06's share of exact exchange in this host, so their agreement is little test.", "DD-PBE0": {"overlap_of_the_atoms'_spins": 0.99, "shells_with_the_same_sign_of_a": "8 of 8", "same_strongest_shell": true, "mean_change_in_the_largest_principal_value_percent": 1}, "r²SCAN": {"overlap_of_the_atoms'_spins": 0.94, "shells_with_the_same_sign_of_a": "8 of 8", "same_strongest_shell": true, "mean_change_in_the_largest_principal_value_percent": 15}, "PBEsol": {"overlap_of_the_atoms'_spins": 0.83, "shells_with_the_same_sign_of_a": "8 of 8", "same_strongest_shell": false, "mean_change_in_the_largest_principal_value_percent": 23}}, "host_crystal": {"space_group": "Ia-3", "primitive_cell_Å": ["5.0785 5.0785 5.0785", "5.0785 -5.0785 -5.0785", "-5.0785 5.0785 -5.0785"], "supercell_matrix": [[-1, 1, 0], [-1, -1, -2], [-1, -2, -1]], "nearest_image_Å": 14.4}, "run_times": ["a rough start in PBEsol or PBEsol+U, an HSE06 relaxation, and the couplings in HSE06 and then in the three other methods, in VASP (161 atoms): 5,387 s on 32 vCPUs (Intel Xeon)."]}